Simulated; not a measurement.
{"formula": "RaPbI4", "space_group": "C2/m", "property": "effective masses", "method": {"name": "r²SCAN+rVV10 without spin–orbit coupling or phonons, as the bare bands' conductivity masses, averaged over each edge's carriers at 300 K", "program": "The DFT code and BoltzTraP2 26.3.1", "known_error": "Without spin–orbit coupling, masses in compounds of Tl, Pb, Bi, Po or At can be far off, and in our tests on two lead chalcogenides were about four times the measured ones or more."}, "notes": ["The layers lie in the bc plane.", "A carrier's mass is the harmonic mean over directions.", "The distance to the next band is the least at one k-point, among the states within 0.1 eV of the edge.", "Spin–orbit coupling on its heavy atoms can change the masses markedly.", "Coordinates of k are in the reciprocal axes of the conventional cell.", "The remaining notes are on the crystal's structure and ground state.", "Nearly all the compounds of Ra from which the hull is built are copies of like elements' compounds, so a missing competing phase is likelier than usual.", "Without spin–orbit coupling, the gap in r²SCAN+rVV10 of a halide of Tl or Pb is typically about 10% too narrow.", "With spin–orbit coupling a gap in r²SCAN+rVV10 is usually too narrow, so it needn't be nearer the real one than the gap without."], "structure": {"cell": {"a": 16.335, "b": 4.893, "c": 8.626, "beta": 122.56}, "sites": [["Ra", "2a", 0, 0, 0], ["Pb", "2d", 0, 0.5, 0.5], ["I", "4i", 0.1311, 0, 0.4881], ["I", "4i", 0.3661, 0, 0.0579]], "relaxed_in": "r²SCAN+rVV10", "starting_structure": "a guess, made by putting other elements into another crystal's structure, with its cell estimated from like compounds, by learned potentials and a fit to DFT's volumes"}, "values": {"electron_mass_mₑ": 0.51, "electron_masses_by_direction_mₑ": {"along b": 0.23, "at 5° from a": 0.85, "at 5° from the normal to the ab plane": 3.0}, "electron_mass_within_layers_mₑ": 0.4, "electron_density_of_states_mass_mₑ": 0.75, "effective_density_of_conduction_states_at_300_K_per_cm3": 1.6e+19, "conduction_bottom_at": "zone-boundary point k = (1, 0, 0)", "distance_to_the_next_conduction_band_eV": 0.9, "hole_mass_mₑ": 1.6, "hole_masses_by_direction_mₑ": {"along b": 1.2, "at 11° from a": 1.3, "at 11° from the normal to the ab plane": 4.3}, "hole_mass_within_layers_mₑ": 1.5, "hole_density_of_states_mass_mₑ": 3.3, "effective_density_of_valence_states_at_300_K_per_cm3": 1.5e+20, "valence_top_at": "near k = (0.02, 0.31, 0.08)", "distance_to_the_next_valence_band_eV": 0.24}, "ground_state": {"method": "r²SCAN+rVV10", "program": "dft", "energy_above_hull_meV_per_atom": 84, "magnetic_order": "none"}, "run_times": {"this_property": ["r²SCAN+rVV10 single point with band energies, 2 runs (6 atoms, 45 k-points): 49 s (bands at 55 k-points) and 52 s (bands at 1 k-point) on 4 vCPUs (Intel Xeon).", "r²SCAN+rVV10 single point with band energies, 5 runs (6 atoms, 45 k-points): from 24 s (bands at 279 k-points) to 48 s (bands at 320 k-points) on 16 vCPUs (Intel Xeon), summing to 3.0 min.", "BoltzTraP2, band interpolation and Boltzmann transport (6 atoms, 5 bands, 734 irreducible k-points): 25 s on 4 vCPUs (Intel Xeon).", "Together these used 56 vCPU-minutes."]}}